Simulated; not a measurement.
{"title": "H* + H* → H₂(g), at neighbouring atoms of two dimers in one row (Si–H and Si–H) on Si(001)-2×1, strained by +3.0% in its plane", "sort": "recombinative desorption", "process": "epitaxy on Si from the vapour, or its doping, pretreatment or contamination", "equation": "H* + H* → H₂(g)", "surface": "Si(001)-2×1, strained by +3.0% in its plane: rows of dimers, eight to a cell. It is clean but for the reacting site. The site is neighbouring atoms of two dimers in one row (Si and Si), which each bear H. In the equation, * marks a group on the surface.", "series": [{"series": "recombinative desorption, as the strain changes (reaction: H* + H* → H₂(g); crystal: Si; face: (001)-2×1; cover of the other sites: none; at neighbouring atoms of two dimers in one row (Si–H and Si–H))", "what_changes": "the strain", "here": "strained by +3.0% in its plane"}, {"series": "recombinative desorption, as the site changes (reaction: H* + H* → H₂(g); crystal: Si; face: (001)-2×1; cover of the other sites: none; strain: strained by +3.0% in its plane)", "what_changes": "the site", "here": "at neighbouring atoms of two dimers in one row (Si–H and Si–H)"}, {"series": "recombinative desorption, as the reaction changes (crystal: Si; face: (001)-2×1; cover of the other sites: none; site: neighbouring atoms of two dimers in one row; strain: strained by +3.0% in its plane)", "what_changes": "the reaction", "here": "H* + H* → H₂(g), at neighbouring atoms of two dimers in one row (Si–H and Si–H)"}, {"series": "recombinative desorption, as the cover of the other sites changes (reaction: H* + H* → H₂(g); crystal: Si; face: (001)-2×1; strain: strained by +3.0% in its plane; at neighbouring atoms of two dimers in one row (Si–H and Si–H))", "what_changes": "the cover of the other sites", "here": "none"}], "method": {"slab": "The slab has 7 atomic layers, and was built, before its strain, at the bulk's r²SCAN+rVV10 lattice constants. Its lowest two layers are held, as is the underside's ending of H. The top's reconstruction and cover were chosen, and weren't tested against others. For this record DFT relaxed all but the 64 held atoms of the slab's 146 (Si₁₁₂H₃₄), in a periodic cell of 15.84 by 15.84 Å at 90° (2.51 nm²) that is 25 Å high.", "dft": "Plane-wave PAW DFT in our DFT code, with a cutoff of 510 eV (around which the plane waves fade out), the single k-point (0.25, 0.25), Gaussian smearing of 0.02 eV and a dipole correction. Each gas is one molecule in a box, at the same cutoff. Structures were converged on r²SCAN+rVV10's own forces, to 0.03 eV/Å unless a doubt says otherwise, by our optimiser, in which a learned potential only chooses the next point. Each energy is then a single point with a search for lower electronic states, magnetic ones included. The values in HSE06-D3(BJ), rev-vdW-DF2 and RPBE are such single points on r²SCAN+rVV10's structures, and not those methods' own minima or saddles. RPBE has no dispersion term, so can put a state that dispersion binds, as it does a large adsorbed molecule, far too high.", "search": "Paths were searched with the potential PET-MAD (PET-MAD-S 1.6, learned from r²SCAN without spin), with D3(BJ) added. From 1 choice of reacting atoms it relaxed 95 poses with the bonds half made, tried to climb from 1 of them to saddles, and drove the bonds from 10 other starts, and found 11 paths, repeats included. One of the lowest paths was then tried in DFT. Each saddle has a negative curvature in DFT, and was followed down on both sides. A lower path, or another reaction altogether, may exist.", "zero_point_terms": "They are harmonic, from the vibrations of 9 atoms at and around the reacting bonds, with all the others held. Each is for r²SCAN+rVV10's own states, and needn't suit a method whose value is between others."}, "known_errors": ["This sort of step missed our check against measurements. Against 6 measured barriers to the desorption of H₂ from Si, Ge and diamond, and of HCl and HBr from Ge, with zero-point terms added and the lowest of our mechanisms for each, r²SCAN+rVV10 was off by 0.33 eV on average (15% of their mean size), and too high in 4. On the same structures the error was 0.34 eV (15%) in HSE06-D3(BJ), 0.43 eV (19%) in rev-vdW-DF2, 0.49 eV (21%) in RPBE. Of 8 differences over 0.3 eV between those cases, r²SCAN+rVV10 had the right sign in 8, and was off by 0.63 eV (39%) on average. Most of the references rest on desorption peaks with an assumed prefactor, and are uncertain by about 15%. The largest misses, on diamond, are each for one mechanism. ", "In 94 random steps of this kind, a second search with two to four times the tries found a path more than 0.1 eV lower, or one with no barrier, in 6, where barriers averaged 1.0 eV. Six slower ones hadn't ended, and neither search can find a mechanism that wasn't among its routes.", "On our structures, mostly of non-metals, VASP's single points repeated 133 of r²SCAN+rVV10's barriers to 0.008 eV on average (1% of their mean size), and 159 reaction energies to 0.012 eV (1%). A finer k-mesh moved such values by under 0.01 eV on average (under 1%), and by 0.17 eV at most.", "Energies are electronic ones, extrapolated to no smearing, with no zero-point, thermal or entropy terms and no spin–orbit coupling. They hold for this slab and coverage, and the slab's size wasn't varied for this case."], "doubts": ["Some of these results are doubtful; see the notes after them."], "reacting_bonds": {"site_and_mechanism": "the two groups join and leave", "bonds_to_form": ["H145–H146"], "bonds_to_break": ["Si11–H145", "Si15–H146"]}, "outcome": "One saddle was found on the path.", "values": [{"quantity": "barrier", "definition": "The energy of the saddle less that of the surface before the step.", "eV": {"r²SCAN+rVV10": 2.27, "HSE06-D3(BJ)": 2.23, "rev-vdW-DF2": 1.98, "RPBE": 2.01}, "agreement": "The slab's 3 methods with dispersion span 0.29 eV, or 13% of r²SCAN+rVV10's value.", "zero_point_term_to_add_eV": {"r²SCAN+rVV10": -0.1}}, {"quantity": "reverse barrier", "definition": "The energy of the saddle less that of the path's end.", "eV": {"r²SCAN+rVV10": 0.22, "HSE06-D3(BJ)": 0.25, "rev-vdW-DF2": 0.19, "RPBE": 0.27}, "agreement": "The slab's 3 methods with dispersion span 0.06 eV, or 27% of r²SCAN+rVV10's value.", "zero_point_term_to_add_eV": {"r²SCAN+rVV10": 0.04}}, {"quantity": "reaction energy", "definition": "The energy of the products apart less that of the surface before the step. It's negative where the step releases energy. The surface after is the lowest of 3 relaxed forms.", "eV": {"r²SCAN+rVV10": 2.07, "HSE06-D3(BJ)": 1.99, "rev-vdW-DF2": 1.69, "RPBE": 1.59}, "agreement": "The slab's 3 methods with dispersion agree on the sign, and span 0.38 eV, or 18% of r²SCAN+rVV10's value. RPBE, without dispersion, has the same sign as r²SCAN+rVV10.", "zero_point_term_to_add_eV": {"r²SCAN+rVV10": -0.17}}, {"quantity": "reaction energy before anything leaves", "definition": "The energy of the path's end less that of the surface before the step.", "eV": {"r²SCAN+rVV10": 2.05, "HSE06-D3(BJ)": 1.98, "rev-vdW-DF2": 1.79, "RPBE": 1.74}, "agreement": "The slab's 3 methods with dispersion agree on the sign, and span 0.26 eV, or 13% of r²SCAN+rVV10's value. RPBE, without dispersion, has the same sign as r²SCAN+rVV10.", "zero_point_term_to_add_eV": {"r²SCAN+rVV10": -0.14}}, {"quantity": "desorption energy of what leaves", "definition": "The energy of the products apart less that of the path's end. It includes the surface's relaxation afterwards, and no barrier to it was searched for.", "eV": {"r²SCAN+rVV10": 0.02, "HSE06-D3(BJ)": 0.01, "rev-vdW-DF2": -0.1, "RPBE": -0.15}, "agreement": "The slab's 3 methods with dispersion lie on both sides of zero, and span 0.12 eV.", "zero_point_term_to_add_eV": {"r²SCAN+rVV10": -0.03}}], "rate_constants": {"about": "log₁₀ of rates in s⁻¹ over one saddle at one site, by harmonic transition-state theory. Each takes its method's energies, and r²SCAN+rVV10's quantum vibrations of the atoms that the zero-point terms cover, with those under 50 cm⁻¹ raised to that. The spread is that of the methods with dispersion. It isn't the whole error, since tunnelling, other paths, anharmonic motion and the other atoms' entropy are left out. None is given where a barrier is too low for the theory, or from a molecule that the method binds by under 3kT. They haven't been checked against measurements, and aren't rates of growth or etching.", "tables": [{"of": "From the surface before the step over the saddle.", "rates": [{"celsius": 400, "log10_per_second": {"r²SCAN+rVV10": -2.7, "HSE06-D3(BJ)": -2.5, "rev-vdW-DF2": -0.6, "RPBE": -0.8}, "spread_in_decades": 2.1}, {"celsius": 600, "log10_per_second": {"r²SCAN+rVV10": 1.1, "HSE06-D3(BJ)": 1.3, "rev-vdW-DF2": 2.8, "RPBE": 2.6}, "spread_in_decades": 1.7}, {"celsius": 800, "log10_per_second": {"r²SCAN+rVV10": 3.5, "HSE06-D3(BJ)": 3.7, "rev-vdW-DF2": 4.9, "RPBE": 4.7}, "spread_in_decades": 1.4}, {"celsius": 1000, "log10_per_second": {"r²SCAN+rVV10": 5.2, "HSE06-D3(BJ)": 5.3, "rev-vdW-DF2": 6.3, "RPBE": 6.2}, "spread_in_decades": 1.1}]}]}, "notes": ["HSE06-D3(BJ)'s values are less sure, since the program warned of the surface after the step (dispersion reference change)."], "states": {"about": "All of these are r²SCAN+rVV10's, unless a key names another method. An atom's number is its place in the cell, and a bonded neighbour is any atom within about 1.3 times the sum of the covalent radii, which at a saddle can be a mere contact. Energies count from the surface before the step, with any arriving gas far away. An imaginary wavenumber is from DFT's curvature along a direction that the optimiser's model gave, so its size is a lower limit. Stiff vibrations are the harmonic ones above 1300 cm⁻¹, of the atoms around the reacting bonds alone. Bader's charges are left out where their basins were doubtful, and on a slab with covalent bonds between like atoms, where their signs can mislead. Löwdin's are on another scale, and are too positive by the electrons that their orbitals miss, as their mean shows. Atoms' moments are Hirshfeld's. A slab's gap and edges are those of the whole thin slab at its k-points, surface states and underside included, so they aren't the material's own. Those points omit Γ, so they can overstate even the slab's gap, and serve only to compare states. Where a molecule has no bound empty level, its LUMO is a state of its box. The dipole is the whole cell's, and is positive where its positive end is on top.", "in_order": [{"state": "the surface before the step", "is": "a minimum", "energy_eV": 0.0, "lengths_Å": {"H145–H146": 3.93, "Si11–H145": 1.49, "Si15–H146": 1.49}, "stiff_vibrations_per_cm": [2160, 2163], "bonded_neighbours_Å": {"Si11": "H145 1.49, Si27 2.38, Si23 2.38, Si12 2.41", "Si15": "H146 1.49, Si31 2.38, Si27 2.38, Si16 2.41", "H145": "Si11 1.49", "H146": "Si15 1.49"}, "loewdin_charges_e": {"Si11": 0.16, "Si15": 0.17, "H145": -0.04, "H146": -0.04, "mean of all atoms": 0.04}, "moments_muB": {"cell": 0.0, "Si12": 0.56, "Si16": -0.54, "Si4": 0.31, "Si3": -0.31}, "gap_eV": {"r²SCAN+rVV10": 0.27, "HSE06-D3(BJ)": 0.56}, "band_edges_from_the_vacuum_eV": {"r²SCAN+rVV10": {"highest_filled": -5.04, "lowest_empty": -4.78}, "HSE06-D3(BJ)": {"highest_filled": -5.15, "lowest_empty": -4.59}}, "dipole_e_Å": -0.19}, {"state": "the path's start", "is": "a minimum", "energy_eV": 0.0, "lengths_Å": {"H145–H146": 3.92, "Si11–H145": 1.49, "Si15–H146": 1.49}}, {"state": "the saddle", "is": "a saddle", "energy_eV": 2.27, "lengths_Å": {"H145–H146": 0.84, "Si11–H145": 2.13, "Si15–H146": 2.14}, "angles_deg": {"Si11–H145–H146": 133, "Si15–H146–H145": 133}, "imaginary_wavenumber_per_cm": 260, "stiff_vibrations_per_cm": [2623], "bonded_neighbours_Å": {"Si11": "Si27 2.34, Si12 2.38, Si23 2.40", "Si15": "Si27 2.35, Si16 2.38, Si31 2.40", "H145": "H146 0.84", "H146": "H145 0.84"}, "loewdin_charges_e": {"Si11": 0.06, "Si15": 0.02, "H145": 0.01, "H146": 0.02, "mean of all atoms": 0.04}, "moments_muB": {"cell": 0.0, "Si12": 0.53, "Si16": -0.49, "Si3": -0.13, "Si4": 0.11}, "gap_eV": {"r²SCAN+rVV10": 0.28, "HSE06-D3(BJ)": 0.57}, "dipole_e_Å": -0.22}, {"state": "the path's end", "is": "a minimum", "energy_eV": 2.05, "lengths_Å": {"H145–H146": 0.74, "Si11–H145": 3.38, "Si15–H146": 3.39}, "stiff_vibrations_per_cm": [4381], "bonded_neighbours_Å": {"Si11": "Si12 2.31, Si27 2.35, Si23 2.36", "Si15": "Si16 2.31, Si31 2.35, Si27 2.36", "H145": "H146 0.74", "H146": "H145 0.74"}, "loewdin_charges_e": {"Si11": 0.05, "Si15": 0.02, "H145": 0.04, "H146": 0.04, "mean of all atoms": 0.04}, "moments_muB": {"cell": 0.0, "Si12": 0.43, "Si16": -0.41, "Si15": 0.41, "Si11": -0.4}, "gap_eV": {"r²SCAN+rVV10": 0.27, "HSE06-D3(BJ)": 0.58}, "dipole_e_Å": -0.24}, {"state": "the surface after the step", "is": "a minimum", "bonded_neighbours_Å": {"Si11": "Si12 2.32, Si23 2.36, Si27 2.36", "Si15": "Si16 2.31, Si27 2.39, Si31 2.39"}, "loewdin_charges_e": {"Si11": 0.22, "Si15": -0.12, "mean of all atoms": 0.04}, "moments_muB": {"cell": 0.0, "Si13": 0.43, "Si14": -0.33}, "gap_eV": {"r²SCAN+rVV10": 0.27, "HSE06-D3(BJ)": 0.54}, "band_edges_from_the_vacuum_eV": {"r²SCAN+rVV10": {"highest_filled": -5.12, "lowest_empty": -4.85}, "HSE06-D3(BJ)": {"highest_filled": -5.2, "lowest_empty": -4.66}}, "dipole_e_Å": -0.28}, {"state": "the leaving gas", "is": "a molecule of H₂", "lengths_Å": {"H145–H146": 0.74}, "stiff_vibrations_per_cm": [4429], "bonded_neighbours_Å": {"H145": "H146 0.74", "H146": "H145 0.74"}, "loewdin_charges_e": {"H145": 0.04, "H146": 0.04, "mean of all atoms": 0.04}, "homo_lumo_gap_eV": {"r²SCAN+rVV10": 10.91, "HSE06-D3(BJ)": 11.49}}]}, "structures": {"about": "Positions in Å of the reacting groups and the atoms that hold them, with the vacuum along +z. The slab is periodic in its plane, so two bonded atoms may be printed a cell apart. The minima and saddles are r²SCAN+rVV10's.", "the path's start": "Si11 8.65 7.92 14.77; Si12 11.06 7.94 14.73; Si15 8.67 11.85 14.78; Si16 11.08 11.86 14.71; Si23 8.05 5.92 13.62; Si27 8.03 9.89 13.60; Si31 8.02 13.81 13.60; H145 8.18 7.93 16.19; H146 8.19 11.85 16.19", "the saddle": "Si11 8.68 8.01 14.69; Si12 11.06 7.96 14.69; Si15 8.69 11.75 14.77; Si16 11.05 11.87 14.60; Si23 8.04 5.92 13.68; Si27 8.02 9.90 13.48; Si31 8.01 13.77 13.66; H145 8.50 9.42 16.28; H146 8.49 10.26 16.30", "the path's end": "Si11 8.73 7.89 14.58; Si12 11.05 7.91 14.68; Si15 8.75 11.88 14.67; Si16 11.06 11.91 14.57; Si23 8.05 5.85 13.62; Si27 8.01 9.90 13.62; Si31 8.03 13.84 13.58; H145 8.88 9.41 17.59; H146 8.88 10.16 17.59"}, "notes_on_the_results": {"doubts": ["In at least one state a bare dimer is flat, with opposed spins, where the clean face's are buckled. "]}, "run_times": ["relaxations with the learned potential PET-MAD and D3(BJ) (146 atoms): 36 s on 8 vCPUs (Intel Xeon).", "r²SCAN+rVV10 relaxation in our DFT code, with the learned potential PET-MAD choosing the steps, 10 runs (144 to 146 atoms): 170 to 4,465 s each on 16 vCPUs (AMD EPYC).", "r²SCAN+rVV10 single point in our DFT code, with a search for lower electronic states, 12 runs (144 to 146 atoms): 260 to 842 s each on 16 vCPUs (AMD EPYC).", "search for the step's paths with the learned potential PET-MAD and D3(BJ) (146 atoms): 556 s on 16 vCPUs (Intel Xeon).", "r²SCAN+rVV10 search for saddles and their ends in our DFT code, with the learned potential PET-MAD choosing the steps (146 atoms): 1,967 s on 16 vCPUs (AMD EPYC).", "r²SCAN+rVV10 relaxation of a molecule in our DFT code, with the learned potential PET-MAD choosing the steps (2 atoms): 22 s on 8 vCPUs (AMD EPYC).", "r²SCAN+rVV10 single point of a molecule in our DFT code, with a search for lower electronic states (2 atoms): 35 s on 8 vCPUs (AMD EPYC).", "rev-vdW-DF2 single point of a molecule in our DFT code, with a search for lower electronic states (2 atoms): 21 s on 8 vCPUs (AMD EPYC).", "RPBE single point of a molecule in our DFT code, with a search for lower electronic states (2 atoms): 11 s on 8 vCPUs (AMD EPYC).", "HSE06-D3(BJ) single point of a molecule in our DFT code, with a search for lower electronic states (2 atoms): 21 s on 8 vCPUs (AMD EPYC).", "rev-vdW-DF2 single point in our DFT code, with a search for lower electronic states (146 atoms): 309 s on 16 vCPUs (AMD EPYC).", "RPBE single point in our DFT code, with a search for lower electronic states (146 atoms): 284 s on 16 vCPUs (AMD EPYC).", "HSE06-D3(BJ) single point in our DFT code, with a search for lower electronic states (146 atoms): 23 s on one H200.", "rev-vdW-DF2 single points on 3 structures in our DFT code, with a search for lower electronic states (146 atoms): 895 s on 16 vCPUs (AMD EPYC).", "RPBE single points on 3 structures in our DFT code, with a search for lower electronic states (146 atoms): 540 s on 16 vCPUs (AMD EPYC).", "HSE06-D3(BJ) single points on 3 structures in our DFT code, with a search for lower electronic states (146 atoms): 63 s on one H200.", "r²SCAN+rVV10 force constants by finite differences in our DFT code, 4 runs (144 to 146 atoms): 2,861 to 4,896 s each on 16 vCPUs (AMD EPYC).", "r²SCAN+rVV10 force constants by finite differences in our DFT code (2 atoms): 41 s on 8 vCPUs (AMD EPYC)."]}